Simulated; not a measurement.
{"formula": "Mg2ZrIn", "space_group": "P4/mmm", "property": "relaxed structure and formation energy", "method": {"name": "r²SCAN", "program": "dft", "known_error": "On alloys and other crystals with few anions or none in our tests, it missed measured formation enthalpies by 0.05 eV per atom and volumes by 1.5% on average. Its competing phases and elements may have used one too. Put on one zero, their energies agreed within 0.13 meV per atom in nine of ten, but about one magnetic run in fifty ended in another state."}, "notes": ["A learned potential took the relaxation's first steps, and DFT finished it. No distortion of lower symmetry was looked for, except any that an order of spins or orbitals brings, so the crystal may be unstable against one.", "The hull is built from a list of measured and predicted phases of these elements, in the same method. Most of those were relaxed by a learned potential and then loosely by DFT, which in a few left the potential's cell as it was.", "In our tests the cohesive energies of 22 transition metals missed by 0.4 eV per atom on average, and a compound carries its elements' errors in proportion.", "The states at the Fermi level are averaged over about 0.1 eV.", "The formation energy is relative to hcp Mg, ω-Zr (lower in r²SCAN than its usual form) and tetragonal In.", "Our list of phases has no other structure of this formula, so none was compared."], "values": {"formation_energy_eV_per_atom": -0.262, "energy_above_hull_meV_per_atom": 0, "cohesive_energy_eV_per_atom": 3.14, "band_gap_eV": 0.0, "states_at_fermi_level_per_eV_per_atom": 0.46, "unenhanced_sommerfeld_coefficient_mJ_per_K2_per_mol_of_atoms": 1.09, "density_g_per_cm3": 4.94, "volume_Å3_per_atom": 21.42, "magnetic_order": "none", "dimensions_of_bonding": 3, "is_polar": false, "nearest_neighbours_Å": {"Mg–Mg": 3.08, "Zr–In": 3.08}, "neighbours": {"Mg": "4 Mg at 3.08 Å, 4 Zr at 3.14 Å and 4 In at 3.14 Å [cuboctahedron]", "Zr": "4 In at 3.08 Å and 8 Mg at 3.14 Å [cuboctahedron]", "In": "4 Zr at 3.08 Å and 8 Mg at 3.14 Å [cuboctahedron]"}, "lowest_mixture_of_other_formulas": [{"formula": "Mg3Zr2In3", "space_group": "Pmmm", "share_of_atoms": 0.571, "formation_energy_eV_per_atom": -0.338, "structure_is_by_analogy": true}, {"formula": "Mg", "share_of_atoms": 0.286}, {"formula": "Zr3In", "space_group": "Pm-3m", "share_of_atoms": 0.143, "formation_energy_eV_per_atom": -0.298, "structure_is_from": "the Materials Project"}], "energy_above_that_mixture_meV_per_atom": -26}, "structure": {"cell": {"a": 4.352, "c": 4.523}, "sites": [["Mg", "2e", 0, 0.5, 0.5], ["Zr", "1a", 0, 0, 0], ["In", "1c", 0.5, 0.5, 0]], "relaxed_in": "r²SCAN", "before_relaxation": {"source": "a calculated one from the Alexandria database", "space_group": "P4/mmm", "cell": {"a": 4.363, "c": 4.545}, "sites": [["Mg", "2e", 0, 0.5, 0.5], ["Zr", "1a", 0, 0, 0], ["In", "1c", 0.5, 0.5, 0]]}}, "notes_on_the_results": {"notes": ["The relaxed crystal is itself among the listed phases, one from Alexandria.", "No lower state came from starting with parallel or opposed spins."]}, "run_times": {"relaxation_and_ground_state": ["The learned potential PET-MAD, first guess at the structure, which DFT may not use (4 atoms): 11 s on 4 vCPUs (AMD EPYC).", "r²SCAN single point, 12 runs: from 5 s (4 atoms, 400 k-points, light settings) to 19 s (8 atoms, 192 k-points, spin-polarised, light settings) on 4 vCPUs (AMD EPYC), summing to 1.9 min.", "r²SCAN relaxation (4 atoms, 432 k-points, 5 steps): 9 s on 4 vCPUs (AMD EPYC).", "r²SCAN relaxation (4 atoms, 2,420 k-points, 4 steps): 10 s on 16 vCPUs (AMD EPYC).", "r²SCAN single point with band energies (4 atoms, 500 k-points, bands at 249 k-points): 14 s on 4 vCPUs (AMD EPYC).", "Together these used 12 vCPU-minutes."]}}